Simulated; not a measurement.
{"formula": "Ni2TiSn", "space_group": "Fm-3m", "property": "surface energy and work function", "of": {"face": "(1 1 1)", "termination": "half a plane of Sn, with Ni at 0.88 Å beneath it as cut"}, "method": {"name": "r²SCAN on a slab", "program": "dft", "known_error": "In our r²SCAN tests, work functions were 0.2 eV too low on average and up to 0.7 (37 faces of 16 crystals), and five elements' mean surface energies within 21% of measurement; compounds' are untested."}, "notes": ["The slab has no spin, so any moment that Ni would take up at the face is left out.", "The surface stress is rough: in our test on one face of a metal, it went from 0.8 to 1.9 N/m with the mesh and the thickness.", "The cut leaves half of one plane on each side, and a face that ends in a whole plane can have very different values.", "The cut breaks 25.1 Ni–Sn (2.63 Å), 18.8 Ni–Ni (3.03 Å), 18.8 Ti–Sn (3.03 Å) and 12.6 Ni–Ti (2.63 Å) bonds per nm², for the two new faces together.", "The slab is bare and stoichiometric. A learned potential (PET-OMat) chose its cut and starting positions, from which r²SCAN relaxed it. A reconstruction may have been missed, and no other thickness was tried.", "The values leave out spin–orbit coupling."], "structure": {"cell": {"a": 6.067}, "sites": [["Ni", "8c", 0.25, 0.25, 0.25], ["Ti", "4a", 0, 0, 0], ["Sn", "4b", 0.5, 0.5, 0.5]], "relaxed_in": "r²SCAN", "starting_structure": "a measured one from the Crystallography Open Database", "slab": {"atoms": 32, "thickness_A": 14.0, "surface_cell": {"a": 4.29, "b": 7.43, "gamma": 90.0}}}, "values": {"surface_energy_J_per_m2": 1.79, "work_function_eV": 4.76, "tensile_surface_stress_averaged_over_directions_N_per_m": 3.2, "outer_atoms_move_out_from_slab_middle_A": {"Sn": -0.1}}, "ground_state": {"method": "r²SCAN", "program": "dft", "energy_above_hull_meV_per_atom": 56, "magnetic_order": "none"}, "notes_on_the_results": {"notes": ["Another cut of this face gives 1.87 J/m², as the mean of its two sides."]}, "run_times": {"this_property": ["The learned potential PET-OMat, first guess at the structure, which DFT may not use (4 atoms): 7 s on 4 vCPUs (Intel Xeon).", "The learned potential PET-OMat, screening and relaxations of candidate slabs, 3 runs (at most 112 atoms): from 23 s (1 face) to 68 s (8 faces) on 16 vCPUs, summing to 2.2 min.", "r²SCAN relaxation in a fixed cell, 5 runs (cell with vacuum): from 22 s (16 atoms, 81 k-points, 5 steps) to 78 s (40 atoms, 45 k-points, 7 steps) on 16 vCPUs (AMD EPYC), summing to 3.5 min.", "r²SCAN single point, 6 runs: from 22 s (20 atoms, 169 k-points, cell with vacuum) to 64 s (40 atoms, 91 k-points, cell with vacuum) on 16 vCPUs (AMD EPYC), summing to 4.4 min.", "r²SCAN single point, 4 runs: from 27 s (4 atoms, 3,211 k-points) to 57 s (4 atoms, 3,627 k-points) on 4 vCPUs (AMD EPYC), summing to 2.7 min.", "Together these used 2.9 vCPU-hours.", "These runs were for 5 cuts of its faces together."]}}